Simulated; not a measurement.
{"formula": "CsHgCl3", "space_group": "P3_2", "property": "band gap under pressure", "method": {"name": "r²SCAN+rVV10, from cells of slightly less and more volume with the shape and atoms relaxed, at 0 K", "program": "dft", "known_error": "In our tests of r²SCAN on nine mostly stiff crystals without moments, the gap's dE/d ln V was on average 1.0 eV from the measured one and its dE/dP 7 meV per GPa, though a soft crystal's error per GPa can be many times that."}, "notes": ["The slopes leave out spin–orbit coupling, which can change them.", "The remaining notes are on the crystal's structure and ground state.", "The gap of a halide in r²SCAN+rVV10 is typically 25 to 35% too narrow, by our tests."], "values": {"gap_slope_with_pressure_meV_per_GPa": -579, "gap_slope_with_log_volume_eV": 10.2, "least_direct_gap_slope_with_log_volume_eV": 8.41, "hydrostatic_bulk_modulus_GPa": 17.6}, "structure": {"cell": {"a": 13.122, "c": 9.302}, "sites": [["Cs", "3a", 0.1014, 0.2234, 0], ["Cs", "3a", 0.1073, 0.5573, 0.6495], ["Cs", "3a", 0.4371, 0.2155, 0.6407], ["Hg", "3a", 0.1098, 0.5563, 0.1511], ["Hg", "3a", 0.1119, 0.8885, 0.8198], ["Hg", "3a", 0.4463, 0.222, 0.1513], ["Cl", "3a", 0.1019, 0.0446, 0.6923], ["Cl", "3a", 0.1073, 0.3872, 0.318], ["Cl", "3a", 0.1229, 0.7586, 0.9961], ["Cl", "3a", 0.2657, 0.5729, 0.9962], ["Cl", "3a", 0.2842, 0.223, 0.3315], ["Cl", "3a", 0.2976, 0.0809, 0.9913], ["Cl", "3a", 0.4187, 0.3967, 0.9769], ["Cl", "3a", 0.469, 0.0613, 0.3054], ["Cl", "3a", 0.6127, 0.3863, 0.266]], "relaxed_in": "r²SCAN+rVV10", "starting_structure": "a calculated one from the Materials Project"}, "ground_state": {"method": "r²SCAN+rVV10", "program": "dft", "energy_above_hull_meV_per_atom": 0, "band_gap_eV": 1.5, "band_gap_with_spin_orbit_eV": 1.47, "magnetic_order": "none"}, "notes_on_the_results": {"notes": ["With 2% less and more volume (steps of 0.02 in ln V), and the shape and atoms relaxed, the pressure changes by +0.37 and −0.33 GPa, which is a bulk modulus of 17.6 GPa. Each 1% of volume changes a by 0.34% and c by 0.32%.", "The r²SCAN+rVV10 gap changes by −215 meV when squeezed and by +192 meV when stretched, so dE/d ln V is 10.18 eV and dE/dP is −578.6 meV per GPa.", "The least direct gap changes by −177 meV when squeezed and by +160 meV when stretched, so its dE/d ln V is 8.41 eV and its dE/dP is −478.2 meV per GPa."]}, "run_times": {"this_property": ["r²SCAN+rVV10 relaxation in a fixed cell, 5 runs (45 atoms, 36 k-points): from 80 s (1 step) to 3.5 min (6 steps) on 16 vCPUs (Intel Xeon), summing to 12 min.", "r²SCAN+rVV10 single point with band energies, 3 runs (45 atoms, 9 k-points): from 35 s to 53 s (both of those: bands at 16 k-points) on 16 vCPUs (Intel Xeon), summing to 2.1 min.", "Together these used 3.8 vCPU-hours."]}}